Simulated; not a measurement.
{"formula": "HfFe4In", "space_group": "F-43m", "property": "plasma frequency and Fermi velocity", "method": {"name": "r²SCAN", "program": "The DFT code and BoltzTraP2 26.3.1", "known_error": "In our tests on 28 metals, its plasma frequencies missed the measured ones by 13% in the median and were mostly too high, most of all in the magnets Fe and FeSn, at 1.7 and 2.6 times the measured."}, "notes": ["BoltzTraP2 interpolated the bands from 511 irreducible k-points. The sums over the Fermi surface are at 300 K, without spin–orbit coupling. The plasma frequency is Drude's, unscreened. All electrons are taken to have one mean free path λ, which isn't calculated. Correlations that make electrons heavier are left out.", "These are the figures of the magnetic order that is given, and can change much with that order.", "The remaining notes are on the crystal's structure and ground state.", "r²SCAN puts the magnetic metals Cr, Fe and Co too low in energy beside many of their compounds, so one that has been made can seem unstable, most of all where that element is among its competing phases.", "r²SCAN can give a metal moments that are too large, or that the real one lacks, and can choose the wrong order."], "structure": {"cell": {"a": 7.028}, "sites": [["Hf", "4a", 0, 0, 0], ["Fe", "16e", 0.6264, 0.6264, 0.6264], ["In", "4c", 0.25, 0.25, 0.25]], "relaxed_in": "r²SCAN", "starting_structure": "a calculated one from the Alexandria database"}, "values": {"plasma_frequency_eV": 2.92, "rms_fermi_velocity_1e5_m_per_s": 2.18, "resistivity_times_mean_free_path_1e-16_ohm_m2": 15.7, "spin_polarisation_of_current_percent": 41}, "ground_state": {"method": "r²SCAN", "program": "dft", "energy_above_hull_meV_per_atom": 32, "magnetic_order": "ferrimagnetic"}, "notes_on_the_results": {"notes": ["The mean plasma frequency is 2.45 eV for the majority spin and 1.58 eV for the minority spin, which add in squares. In these sums the two spins have 0.21 and 0.78 states per eV and atom, with root-mean-square velocities of 3.94 and 1.34 × 10⁵ m/s. With one relaxation time, the current's spin polarisation is 41%, in favour of the majority spin."]}, "run_times": {"this_property": ["r²SCAN single point with band energies, 2 runs (6 atoms, 1,024 k-points, spin-polarised): 20 s (bands at 45 k-points) and 24 s (bands at 84 k-points) on 4 vCPUs (AMD EPYC).", "r²SCAN single point with band energies, 5 runs (6 atoms, 1,024 k-points, spin-polarised): from 16 s (bands at 220 k-points) to 27 s (bands at 511 k-points) on 16 vCPUs (AMD EPYC), summing to 1.9 min.", "BoltzTraP2, band interpolation and Boltzmann transport, 4 runs (6 atoms): from 6 s (10 bands, 84 irreducible k-points) to 12 s (10 bands, 511 irreducible k-points) on 4 vCPUs (AMD EPYC), summing to 33 s.", "Together these used 35 vCPU-minutes."]}}